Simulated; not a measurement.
{"series": "Ti(CH3NCH2)(N(CH3)2)* → Ti(N(CH3)2)* + CH3NCH2*, on the clean faces of conductors", "what_changes": "the face", "about": "These values are gathered from the members' own records, and the series may have further members that aren't given here. A pair of members is compared in the methods that have both. The methods disagree on it if two put it in opposite orders, each by more than any stated margin, and it's otherwise too close to tell if one is within that margin. Signs are counted likewise. A percentage is null where the mean size is within the margin. Agreement between methods doesn't show that they're right.", "quantities": [{"quantity": "the reaction's energy, in eV", "methods_and_checks": ["Plane-wave PAW DFT. rev-vdW-DF2 made the structures and vibrations, from starts that learned potentials proposed, and r²SCAN+rVV10, optB88-vdW and RPBE are single points on those structures. optB88-vdW is close kin to rev-vdW-DF2, so their agreement shows little, and RPBE has no dispersion, so it binds large fragments too weakly. A star marks what is adsorbed. Each fragment is alone in its cell on a clean face, where a film that grows is crowded and rough. Energies are electronic, with no zero-point energy unless they say so. Against 9 binding energies of H, O and small molecules on Ru, Rh and Ir, derived from measurements, the mean absolute error was 0.33 eV (29% of the mean size) in rev-vdW-DF2, 0.49 (43%) in r²SCAN+rVV10, 0.33 (29%) in optB88-vdW and 0.29 (25%) in RPBE. In rev-vdW-DF2, all of them were too strong. RPBE's error is mostly that of NH₃ and two alkanes, which it binds too weakly or not at all. In rev-vdW-DF2, 7 differences between them of over 0.2 eV (0.61 on average) were 25% off, and 100% had the right sign. So rev-vdW-DF2 missed our pass mark (0.2 eV and 25%, with differences under 50% off and 85% right in sign). Trends between faces are barely tested. No measured case had a halogen, a precursor or a large ligand, or was on Mo or a compound. In all 26 whole reactions that were checked against tabulated enthalpies (of metal halides, carbonyls and RuO₄), all four methods put the way from the gaseous precursor to the film too far uphill, by a mean 1.6 to 1.9 eV a molecule (47% to 57% of the mean size). Their spread doesn't show this error, and how it's shared among the steps is unknown."], "members": [{"member": "Al₃Ti(110)", "note": "Ti(CH3NCH2)(N(CH3)2)* has a moment in r²SCAN+rVV10 that differs from rev-vdW-DF2's by over 2 μB, so that energy may include the slab's own magnetism. Ti(CH3NCH2)(N(CH3)2)* had the program's warning on its electronic state: unconfirmed state. Ti(N(CH3)2)* had the program's warning on its electronic state: unconfirmed state.", "rev-vdW-DF2": 1.25, "r²SCAN+rVV10": 1.31, "optB88-vdW": 1.22, "RPBE": 1.38}, {"member": "C49-TiSi₂(021)", "rev-vdW-DF2": 0.08, "r²SCAN+rVV10": 0.08, "optB88-vdW": 0.09, "RPBE": -0.02}, {"member": "C54-TiSi₂(111)", "rev-vdW-DF2": -0.22, "r²SCAN+rVV10": -0.3, "optB88-vdW": -0.22, "RPBE": -0.33}, {"member": "C54-TiSi₂(131)", "rev-vdW-DF2": 0.89, "r²SCAN+rVV10": 0.96, "optB88-vdW": 0.96, "RPBE": 1.04}, {"member": "TiN(100)", "rev-vdW-DF2": 2.12, "r²SCAN+rVV10": 2.29, "optB88-vdW": 2.09, "RPBE": 2.02}, {"member": "TiSi(210)", "rev-vdW-DF2": 1.0, "r²SCAN+rVV10": 1.05, "optB88-vdW": 1.09, "RPBE": 1.13}, {"member": "Ti₅Si₃(0001)", "note": "Ti(CH3NCH2)(N(CH3)2)* has no spin in r²SCAN+rVV10, which would make the slab a stronger magnet. Its energy includes rev-vdW-DF2's change with spin less the clean slab's, of -0.04 eV. Ti(CH3NCH2)(N(CH3)2)* had the program's warning on its electronic state: unconfirmed state. Ti(N(CH3)2)* has no spin in r²SCAN+rVV10, which would make the slab a stronger magnet. Its energy includes rev-vdW-DF2's change with spin less the clean slab's, of -0.03 eV. Ti(N(CH3)2)* had the program's warning on its electronic state: unconfirmed state. CH3NCH2* has no spin in r²SCAN+rVV10, which would make the slab a stronger magnet. Its energy includes rev-vdW-DF2's change with spin less the clean slab's, of -0.02 eV. CH3NCH2* had the program's warning on its electronic state: unconfirmed state.", "rev-vdW-DF2": 0.35, "r²SCAN+rVV10": 0.4, "optB88-vdW": 0.48, "RPBE": 0.64}, {"member": "γ-TiAl(110)", "note": "Ti(N(CH3)2)* has a moment, but r²SCAN+rVV10 would make the whole slab a magnet. So that method ran without spin, and its energy includes rev-vdW-DF2's change with spin, of -0.01 eV.", "rev-vdW-DF2": 1.08, "r²SCAN+rVV10": 1.22, "optB88-vdW": 1.15, "RPBE": 1.35}], "agreement": {"margin": 0.05, "all methods but RPBE": {"on_each_member's_sign": {"agree": 8, "disagree": 0}, "on_each_pair's_order": {"agree": 28, "disagree": 0}}, "all methods": {"on_each_member's_sign": {"agree": 7, "disagree": 0, "too_close_to_tell": 1}, "on_each_pair's_order": {"agree": 27, "disagree": 0, "too_close_to_tell": 1}}, "r²SCAN+rVV10 against rev-vdW-DF2": {"on_each_member's_sign": {"agree": 8, "disagree": 0}, "on_each_pair's_order": {"agree": 28, "disagree": 0}, "mean_difference": 0.0575, "mean_absolute_difference_as_percent_of_the_mean_size": 8.9, "mean_absolute_difference_in_changes_between_members_as_percent_of_their_mean_size": 10.3}, "optB88-vdW against rev-vdW-DF2": {"on_each_member's_sign": {"agree": 8, "disagree": 0}, "on_each_pair's_order": {"agree": 28, "disagree": 0}, "mean_difference": 0.0387, "mean_absolute_difference_as_percent_of_the_mean_size": 6.2, "mean_absolute_difference_in_changes_between_members_as_percent_of_their_mean_size": 8.1}, "RPBE against rev-vdW-DF2": {"on_each_member's_sign": {"agree": 7, "disagree": 0, "too_close_to_tell": 1}, "on_each_pair's_order": {"agree": 27, "disagree": 0, "too_close_to_tell": 1}, "mean_difference": 0.0825, "mean_absolute_difference_as_percent_of_the_mean_size": 18.3, "mean_absolute_difference_in_changes_between_members_as_percent_of_their_mean_size": 22.0}}}, {"quantity": "the barrier, as the rise from the reactants to the highest of them, the top and the products, in eV", "methods_and_checks": ["Plane-wave PAW DFT. rev-vdW-DF2 made the structures and vibrations, from starts that learned potentials proposed, and r²SCAN+rVV10, optB88-vdW and RPBE are single points on those structures. optB88-vdW is close kin to rev-vdW-DF2, so their agreement shows little, and RPBE has no dispersion, so it binds large fragments too weakly. A star marks what is adsorbed. Each fragment is alone in its cell on a clean face, where a film that grows is crowded and rough. Energies are electronic, with no zero-point energy unless they say so. Against 15 barriers of small molecules on Ru, Rh, Ir and NiAl, derived from measurements (three are those of functionals that match molecular beams, one of them RPBE), the mean absolute error was 0.41 eV (46% of the mean size) in rev-vdW-DF2, 0.50 (55%) in r²SCAN+rVV10, 0.35 (39%) in optB88-vdW and 0.16 (18%) in RPBE. On average rev-vdW-DF2 put the 7 from the gas 0.56 eV (77%) too low, the 5 splittings on the surface 0.29 eV (31%) too low and the 3 recombinations 0.28 eV (22%) too high. In rev-vdW-DF2, 29 differences between them of over 0.2 eV (0.87 on average) were 58% off, and 86% had the right sign. So rev-vdW-DF2 missed our pass mark (0.2 eV and 25%, with differences under 50% off and 85% right in sign). RPBE met it. Trends between faces are barely tested. No measured case had a halogen, a precursor or a large ligand, or was on Mo or a silicide. In all 26 whole reactions that were checked against tabulated enthalpies (of metal halides, carbonyls and RuO₄), all four methods put the way from the gaseous precursor to the film too far uphill, by a mean 1.6 to 1.9 eV a molecule (47% to 57% of the mean size). Their spread doesn't show this error, and how it's shared among the steps is unknown."], "members": [{"member": "Al₃Ti(110)", "note": "Ti(CH3NCH2)(N(CH3)2)* has a moment in r²SCAN+rVV10 that differs from rev-vdW-DF2's by over 2 μB, so that energy may include the slab's own magnetism. Ti(CH3NCH2)(N(CH3)2)* had the program's warning on its electronic state: unconfirmed state. Ti(N(CH3)2)* had the program's warning on its electronic state: unconfirmed state. The top had the program's warning on its electronic state: unconfirmed state.", "rev-vdW-DF2": 1.63, "r²SCAN+rVV10": 1.77, "optB88-vdW": 1.57, "RPBE": 1.6}, {"member": "C49-TiSi₂(021)", "rev-vdW-DF2": 0.92, "r²SCAN+rVV10": 1.02, "optB88-vdW": 0.92, "RPBE": 0.89}, {"member": "C54-TiSi₂(111)", "rev-vdW-DF2": 0.78, "r²SCAN+rVV10": 0.83, "optB88-vdW": 0.68, "RPBE": 0.62}, {"member": "C54-TiSi₂(131)", "rev-vdW-DF2": 1.59, "r²SCAN+rVV10": 1.82, "optB88-vdW": 1.65, "RPBE": 1.82}, {"member": "TiN(100)", "rev-vdW-DF2": 2.12, "r²SCAN+rVV10": 2.29, "optB88-vdW": 2.09, "RPBE": 2.06}, {"member": "TiSi(210)", "note": "On a rigid slab the saddle has no imaginary mode, so its lowest one is left out of the rates.", "rev-vdW-DF2": 1.34, "r²SCAN+rVV10": 1.42, "optB88-vdW": 1.32, "RPBE": 1.26}, {"member": "Ti₅Si₃(0001)", "note": "Ti(CH3NCH2)(N(CH3)2)* has no spin in r²SCAN+rVV10, which would make the slab a stronger magnet. Its energy includes rev-vdW-DF2's change with spin less the clean slab's, of -0.04 eV. Ti(CH3NCH2)(N(CH3)2)* had the program's warning on its electronic state: unconfirmed state. Ti(N(CH3)2)* has no spin in r²SCAN+rVV10, which would make the slab a stronger magnet. Its energy includes rev-vdW-DF2's change with spin less the clean slab's, of -0.03 eV. Ti(N(CH3)2)* had the program's warning on its electronic state: unconfirmed state. CH3NCH2* has no spin in r²SCAN+rVV10, which would make the slab a stronger magnet. Its energy includes rev-vdW-DF2's change with spin less the clean slab's, of -0.02 eV. CH3NCH2* had the program's warning on its electronic state: unconfirmed state. The top has no spin in r²SCAN+rVV10, which would make the slab a stronger magnet. Its energy includes rev-vdW-DF2's change with spin less the clean slab's, of -0.04 eV. The top had the program's warning on its electronic state: unconfirmed state.", "rev-vdW-DF2": 0.76, "r²SCAN+rVV10": 0.85, "optB88-vdW": 0.79, "RPBE": 0.75}, {"member": "γ-TiAl(110)", "note": "Ti(N(CH3)2)* has a moment, but r²SCAN+rVV10 would make the whole slab a magnet. So that method ran without spin, and its energy includes rev-vdW-DF2's change with spin, of -0.01 eV. The top has a moment, but r²SCAN+rVV10 would make the whole slab a magnet. So that method ran without spin, and its energy includes rev-vdW-DF2's change with spin, of -0.02 eV. The top has a moment in RPBE that differs from rev-vdW-DF2's by over 2 μB, so that energy may include the slab's own magnetism.", "rev-vdW-DF2": 1.75, "r²SCAN+rVV10": 1.97, "optB88-vdW": 1.69, "RPBE": 1.77}], "agreement": {"margin": 0.05, "all methods but RPBE": {"on_each_member's_sign": {"agree": 8, "disagree": 0}, "on_each_pair's_order": {"agree": 25, "disagree": 0, "too_close_to_tell": 3}}, "all methods": {"on_each_member's_sign": {"agree": 8, "disagree": 0}, "on_each_pair's_order": {"agree": 25, "disagree": 0, "too_close_to_tell": 3}}, "r²SCAN+rVV10 against rev-vdW-DF2": {"on_each_member's_sign": {"agree": 8, "disagree": 0}, "on_each_pair's_order": {"agree": 26, "disagree": 0, "too_close_to_tell": 2}, "mean_difference": 0.135, "mean_absolute_difference_as_percent_of_the_mean_size": 9.9, "mean_absolute_difference_in_changes_between_members_as_percent_of_their_mean_size": 13.4}, "optB88-vdW against rev-vdW-DF2": {"on_each_member's_sign": {"agree": 8, "disagree": 0}, "on_each_pair's_order": {"agree": 25, "disagree": 0, "too_close_to_tell": 3}, "mean_difference": -0.0225, "mean_absolute_difference_as_percent_of_the_mean_size": 3.3, "mean_absolute_difference_in_changes_between_members_as_percent_of_their_mean_size": 10.5}, "RPBE against rev-vdW-DF2": {"on_each_member's_sign": {"agree": 8, "disagree": 0}, "on_each_pair's_order": {"agree": 25, "disagree": 0, "too_close_to_tell": 3}, "mean_difference": -0.015, "mean_absolute_difference_as_percent_of_the_mean_size": 5.7, "mean_absolute_difference_in_changes_between_members_as_percent_of_their_mean_size": 20.2}}}]}